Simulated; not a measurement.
{"formula": "Sr3Ga4", "space_group": "Cmcm", "property": "orbital make-up of the electronic states", "method": {"name": "r²SCAN, with Löwdin's projections of the states", "program": "our DFT code", "known_error": "In our tests on 61 crystals, our DFT code and VASP agreed within 0.05 eV on a centre and 1 point on a share nine times in ten, but another choice of orbitals often changes a share by 10 to 60% of itself, and typically moves a centre by 0.1 eV, or by 0.3 for an early metal's d and 0.7 for a metal's p."}, "notes": ["Our DFT code projects the states on free atoms' orbitals, made orthogonal by Löwdin's method, and our own script averages over energy, so counts and shares are approximate.", "A shell's centre is the mean energy of the middle 80% of its filled states, over all its element's atoms, and its marks are the means around their 10% and 90% points. Its count includes its share of the bonds, so a formally empty shell has one too.", "Energies are from the Fermi level, and states are counted down to −17 eV. A shell may have gaps between its marks, so its centre is a mean and needn't be a level. Weight in a distant band can pull a mark far out, and the centre too.", "Densities of states are of both spins, and are converged to about 5%, except beside narrow peaks and in dips. Those at the Fermi level are averaged over about 0.1 eV, so beside a steep edge they take in its tail.", "The rest of the states lies in shells that aren't named, such as most elements' outer s, or in no orbital, as between the atoms. Most metals' empty p shells aren't projected on, so their neighbours' counts and shares take in part of that weight.", "The empty d shell of Sr is projected on for the shares, and not for the counts.", "The d shell of Sr is wide enough to take in part of the neighbours' states, so its weight at the Fermi level can be too high."], "structure": {"cell": {"a": 4.407, "b": 11.757, "c": 14.835}, "sites": [["Sr", "4c", 0, 0.0141, 0.25], ["Sr", "8f", 0, 0.2812, 0.6003], ["Ga", "4a", 0, 0, 0], ["Ga", "4c", 0, 0.3085, 0.25], ["Ga", "8f", 0, 0.43, 0.0927]], "relaxed_in": "r²SCAN", "starting_structure": "a calculated one from the Alexandria database"}, "values": {"filled_shells": {"Ga 4s": {"electrons_per_atom": 1.3, "centre_eV": -6.0, "lower_mark_eV": -8.4, "upper_mark_eV": -2.6}, "Ga 4p": {"electrons_per_atom": 2.6, "centre_eV": -1.98, "lower_mark_eV": -6.1, "upper_mark_eV": -0.3}}, "states_at_the_fermi_level_per_eV_per_atom": 0.55, "mean_states_per_eV_per_atom_in_ranges_from_the_fermi_level": {"−1.5 to 0 eV": 0.59, "−0.3 to 0 eV": 0.67, "0 to 0.3 eV": 0.68, "0 to 1.5 eV": 0.56}, "shares_at_the_fermi_level_percent": {"Ga 4p": 50, "Sr 4d": 40, "Ga 4s": 5, "the rest": 6}, "states_at_the_fermi_level_per_eV_per_atom_of_its_element": {"Sr 4d": 0.51, "Ga 4s": 0.044, "Ga 4p": 0.48}}, "ground_state": {"method": "r²SCAN", "program": "our DFT code", "energy_above_hull_meV_per_atom": 122, "magnetic_order": "none"}, "notes_on_the_results": {"notes": ["Within 1.5 eV of the Fermi level the density of states, per eV and atom and averaged over about 0.1 eV, is highest (0.90) at +0.30 eV. It stays above half of that from −0.62 to +0.53 eV. Within 1.5 eV of the Fermi level it is lowest (0.35) at +0.80 eV.", "The remaining notes are on the crystal's structure and ground state.", "Another structure of this formula, one from Alexandria in space group Immm, lies 109 meV per atom below the crystal."]}, "run_times": {"this_property": ["Our DFT code, r²SCAN single point with density of states, 2 runs (14 atoms, 243 k-points, 1,280-point k-mesh for the density of states): 2.0 to 2.6 min each on 16 vCPUs (Intel Xeon).", "Of these, the runs added for the analysis of the shells (methods run: r²SCAN) used 42 vCPU-minutes.", "Of these, the runs added for the analysis of the Fermi level (methods run: r²SCAN) used 31 vCPU-minutes.", "A calculation may also rest on runs that weren't added for it."]}}